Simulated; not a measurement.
{"formula": "CuCoTe4", "space_group": "C2/m", "property": "Bader charges", "method": {"name": "r²SCAN, with Bader's analysis of the density", "program": "our DFT code", "known_error": "In our tests on over 100 crystals, our DFT code's and VASP's mean charges of an element differed by 0.01 e in the median, and by about 0.3 e at most, in perchlorates, where our DFT code's match a calculation with all the electrons."}, "notes": ["Sites are numbered by element in the order of the structure's list, and are given only where an element's atoms differ by 0.05 e or more.", "A Bader charge is not an oxidation state: in a salt it's usually smaller, and in an alloy it also counts how the atoms share the space.", "Our own script averages the atoms' charges, and gives any maximum of the density on a bond between two like atoms of a non-metal or metalloid to those atoms.", "Electrons between the atoms, as in an electride, count as an atom's unless the density has a maximum there.", "The values leave out spin–orbit coupling."], "structure": {"cell": {"a": 12.485, "b": 3.881, "c": 6.945, "beta": 122.49}, "sites": [["Cu", "2a", 0, 0, 0], ["Co", "2d", 0, 0.5, 0.5], ["Te", "4i", 0.1142, 0, 0.4357], ["Te", "4i", 0.3615, 0, 0.0692]], "relaxed_in": "r²SCAN", "starting_structure": "a calculated one from the Alexandria database"}, "values": {"mean_charges_e": {"Cu": 0.18, "Co": 0.16, "Te": -0.09}, "charges_of_unlike_sites_e": {"Te1": -0.13, "Te2": -0.05}, "mean_basin_volumes_Å3": {"Cu": 14.2, "Co": 12.3, "Te": 28.8}}, "ground_state": {"method": "r²SCAN", "program": "our DFT code", "energy_above_hull_meV_per_atom": 41, "magnetic_order": "none"}, "run_times": {"this_property": ["Our DFT code, r²SCAN single point with Bader charges (6 atoms, 675 k-points): 24 s on 4 vCPUs (AMD EPYC)."]}}